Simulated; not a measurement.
{"formula": "Nb7Pt", "space_group": "R-3m", "property": "Bader charges", "method": {"name": "r²SCAN, with Bader's analysis of the density", "program": "our DFT code", "known_error": "In our tests on over 100 crystals, our DFT code's and VASP's mean charges of an element differed by 0.01 e in the median, and by about 0.3 e at most, in perchlorates, where our DFT code's match a calculation with all the electrons."}, "notes": ["Sites are numbered by element in the order of the structure's list, and are given only where an element's atoms differ by 0.05 e or more.", "A Bader charge is not an oxidation state: in a salt it's usually smaller, and in an alloy it also counts how the atoms share the space.", "Our own script averages the atoms' charges, and gives any maximum of the density on a bond between two like atoms of a non-metal or metalloid to those atoms.", "Electrons between the atoms, as in an electride, count as an atom's unless the density has a maximum there.", "The values leave out spin–orbit coupling."], "values": {"mean_charges_e": {"Nb": 0.24, "Pt": -1.71}, "charges_of_unlike_sites_e": {"Nb1": 0.17, "Nb2": 0.29, "Nb3": 0.23}, "mean_basin_volumes_Å3": {"Nb": 16.8, "Pt": 22.8}}, "structure": {"cell": {"a": 9.325, "c": 11.181}, "sites": [["Nb", "6c", 0, 0, 0.1246], ["Nb", "18h", 0.1649, 0.8351, 0.4586], ["Nb", "18h", 0.165, 0.835, 0.958], ["Pt", "6c", 0, 0, 0.3672]], "relaxed_in": "r²SCAN", "starting_structure": "a calculated one from the Alexandria database"}, "ground_state": {"method": "r²SCAN", "program": "our DFT code", "energy_above_hull_meV_per_atom": 29, "magnetic_order": "none"}, "notes_on_the_results": {"notes": ["The remaining notes are on the crystal's structure and ground state.", "The crystal lies 29 meV per atom above another structure of this formula, one from our own calculations in space group F4_132."]}, "run_times": {"this_property": ["Our DFT code, r²SCAN single point with Bader charges (16 atoms, 500 k-points): 31 s on 16 vCPUs (Intel Xeon)."]}}